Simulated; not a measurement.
{"formula": "PmSmY2N4", "space_group": "P2/m", "property": "relaxed structure and formation energy", "method": {"name": "r²SCAN", "program": "our DFT code", "known_error": "On compounds of trivalent lanthanides with 4f in the core in our tests, it missed measured volumes by 1.5% and five formation enthalpies by 0.1 eV per atom on average. Its competing phases and elements may have used any of our builds. Put on one zero, their energies agreed within 0.13 meV per atom in nine of ten, but about one magnetic run in fifty ended in another state."}, "notes": ["A learned potential took the relaxation's first steps, and DFT finished it. No distortion of lower symmetry was looked for, except any that an order of spins or orbitals brings, so the crystal may be unstable against one.", "The hull is built from a list of measured and predicted phases of these elements, in the same method. Most of those were relaxed by a learned potential and then loosely by DFT, which in a few left the potential's cell as it was.", "The density takes Pm's mass number as 145.", "A label such as Y1 counts that element's sites, in the structure's order.", "Our list of phases has no other structure of this formula, so none was compared.", "Pm and Sm are calculated as trivalent, with their 4f electrons held in the core, so those moments and levels are left out. Their PAW files are pslibrary's, regenerated with an added f projector that was set by agreement with VASP.", "Holding 4f in the core leaves false steps in formation energy from one lanthanide to the next. The energy above the hull mostly cancels these steps. A frozen 4f shell overstates the lanthanides' contraction. In our r²SCAN tests against measured cells, insulators' volumes were typically 2% too large with Pr or Nd and 1 to 2% too small with Dy to Tm, against 0.5% too large with Y, La or Lu. Sm's empty 4f level may really lie below the conduction band, and narrow the gap.", "Promethium has no stable isotope, so this crystal is radioactive."], "caution": "Some of these results are doubtful; see the notes after them.", "values": {"formation_energy_eV_per_atom": -1.821, "energy_above_hull_meV_per_atom": 12, "band_gap_eV": 0.33, "gap_is_direct": true, "least_direct_gap_eV": 0.33, "density_g_per_cm3": 7.08, "volume_Å3_per_atom": 15.52, "magnetic_order_without_4f_moments": "none", "dimensions_of_bonding": 3, "is_polar": false, "nearest_neighbours_Å": {"Y–N": 2.47, "Pm–N": 2.52, "Sm–N": 2.52}, "neighbours": {"Pm": "6 N at 2.52 Å, 2 Pm at 3.53 Å, 4 Sm at 3.53 Å and 6 Y at 3.53 Å [PmN₆ octahedron]", "Sm": "6 N at 2.52 Å, 2 Sm at 3.53 Å, 4 Pm at 3.53 Å and 6 Y at 3.53 Å [SmN₆ octahedron]", "Y1": "6 N at 2.47 Å, 6 Y at 3.53 Å, 2 Sm at 3.53 Å and 4 Pm at 3.53 Å [YN₆ octahedron]", "Y2": "6 N at 2.47 Å, 6 Y at 3.53 Å, 2 Pm at 3.53 Å and 4 Sm at 3.53 Å [YN₆ octahedron]", "N1": "3 Y at 2.47 Å, 2 Sm at 2.52 Å and 1 Pm at 2.52 Å", "N2": "3 Y at 2.47 Å, 1 Sm at 2.52 Å and 2 Pm at 2.52 Å"}, "lowest_mixture_of_other_formulas": [{"formula": "YN", "space_group": "Fm-3m", "share_of_atoms": 0.5, "formation_energy_eV_per_atom": -1.959, "structure_is_from": "the Materials Project"}, {"formula": "PmN", "space_group": "Fm-3m", "share_of_atoms": 0.25, "formation_energy_eV_per_atom": -1.671, "structure_is_from": "the Materials Project"}, {"formula": "SmN", "space_group": "Fm-3m", "share_of_atoms": 0.25, "formation_energy_eV_per_atom": -1.745, "structure_is_from": "the Materials Project"}], "energy_above_that_mixture_meV_per_atom": 12}, "structure": {"cell": {"a": 6.108, "b": 3.527, "c": 6.112, "beta": 109.46}, "sites": [["Pm", "1a", 0, 0, 0], ["Sm", "1e", 0.5, 0.5, 0], ["Y", "1f", 0, 0.5, 0.5], ["Y", "1g", 0.5, 0, 0.5], ["N", "2m", 0.2485, 0, 0.7428], ["N", "2n", 0.2536, 0.5, 0.258]], "relaxed_in": "r²SCAN", "before_relaxation": {"source": "a calculated one from the Alexandria database", "space_group": "P2/m", "cell": {"a": 6.13, "b": 3.541, "c": 6.133, "beta": 109.43}, "sites": [["Pm", "1a", 0, 0, 0], ["Sm", "1e", 0.5, 0.5, 0], ["Y", "1f", 0, 0.5, 0.5], ["Y", "1g", 0.5, 0, 0.5], ["N", "2m", 0.2485, 0, 0.7435], ["N", "2n", 0.253, 0.5, 0.2571]]}}, "notes_on_the_results": {"notes": ["With a gap as narrow as this crystal's, r²SCAN can put the wrong valley lowest, as it does in Ge.", "Through its 6 N, Pm shares edges with 2 Pm, 4 Sm and 6 Y, and corners with 6 Y. Through its 6 N, Sm shares edges with 4 Pm, 2 Sm and 6 Y, and corners with 6 Y. Through its 6 N, Y1 shares edges with 4 Pm, 2 Sm and 6 Y, and corners with 6 Sm. Through its 6 N, Y2 shares edges with 2 Pm, 4 Sm and 6 Y, and corners with 6 Pm.", "The formation energy is relative to double hcp Pm, rhombohedral Sm, hcp Y (ferromagnetic in r²SCAN, unlike the real metal; the moments lower that metal by about 40 meV per Y atom) and N₂ molecules.", "No moments survive from a start with parallel spins.", "The band gap is direct, at Γ. The conduction bands are as low at the zone-boundary point k = (0.5, 0.5, −0.5), to within 0.01 eV. Here k is in the reciprocal axes of the conventional cell.", "In r²SCAN, a gap as narrow as this crystal's is often half the real one, or less."]}, "run_times": {"relaxation_and_ground_state": ["The learned potential PET-OMat, first guess at the structure, which DFT may not use (8 atoms): 7 s on 4 vCPUs (AMD EPYC).", "Our DFT code, r²SCAN single point, 5 runs (8 atoms): from 5 s (96 k-points, spin-polarised, light settings) to 31 s (384 k-points) on 4 vCPUs, summing to 82 s.", "Our DFT code, r²SCAN relaxation (8 atoms, 144 k-points, 6 steps): 28 s on 4 vCPUs (Intel Xeon).", "Our DFT code, r²SCAN single point with band energies (8 atoms, 200 k-points, bands at 297 k-points): 9 s on 16 vCPUs (Intel Xeon).", "Our DFT code, r²SCAN single point with band energies (8 atoms, 200 k-points, bands at 23 k-points): 17 s on 4 vCPUs (Intel Xeon).", "Together these used 11 vCPU-minutes."]}}